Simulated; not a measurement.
{"formula": "Na2CeTiSe4", "space_group": "P2/m", "property": "magnetic ordering temperature, exchange couplings and magnons", "method": {"name": "r²SCAN linear response, with a classical Monte Carlo", "program": "The DFT code and UppASD 6.0.2", "known_error": "On insulators it came within a fifth of the measured ordering temperature for 10 of 16 in our first test, but within a quarter for only 3 of 11 in a second, where it gave 0.5 to 5 times the measured one."}, "notes": ["These values belong to the calculated collinear order, which may well not be the real one, and another order would have others.", "The spins are turned slightly, with all the electrons free to relax, and the energy is mapped on E = −Σ J e·e over pairs of unit vectors, so a positive J favours parallel spins.", "The response is on a k-mesh of 32 points, with 332 empty bands and a smearing of 0.05 eV.", "The Curie–Weiss temperature is much rougher than an ordering temperature, and can have the wrong sign where couplings compete.", "With the same couplings, quantum spins S would have mean-field and Curie–Weiss temperatures (S + 1)/S times as large as these classical ones.", "The remaining notes are on the crystal's structure and ground state.", "r²SCAN leaves the 4f electron of trivalent Ce at the Fermi level, which can make an insulator a metal. A partly filled 4f shell has several states in r²SCAN, and a calculation can end in one that is up to 0.1 eV per atom above the lowest.", "Beside the open 4f shell of trivalent Ce, Eu or Yb, the gap in r²SCAN usually opens at the 4f levels, and was 4 to 8 times too narrow in our tests on five oxides.", "r²SCAN can choose the wrong magnetic order, or give one to a crystal that really has none."], "caution": "Some of these results are doubtful; see the notes after them.", "values": {"neel_temperature_K": null}, "structure": {"cell": {"a": 7.059, "b": 4.107, "c": 7.263, "beta": 108.71}, "sites": [["Na", "1a", 0, 0, 0], ["Na", "1e", 0.5, 0.5, 0], ["Ce", "1f", 0, 0.5, 0.5], ["Ti", "1g", 0.5, 0, 0.5], ["Se", "2m", 0.2729, 0, 0.7291], ["Se", "2n", 0.2808, 0.5, 0.2811]], "relaxed_in": "r²SCAN", "starting_structure": "a calculated one from the Alexandria database"}, "ground_state": {"method": "r²SCAN", "program": "dft", "energy_above_hull_meV_per_atom": 58, "magnetic_order": "antiferromagnetic"}, "notes_on_the_results": {"notes": ["Because of the f moments of Ce, none of the figures below is given as a value.", "In this calculation it is an insulator, with a gap of 0.20 eV. That is judged on a k-mesh, between whose points so narrow a gap may close. Its spins are Ce 0.99 and Ti 0.96 μB, with what they induce around them. Spin–orbit coupling is left out, and the functional describes the f moments of Ce badly, so what follows may be far from the truth.", "The chief couplings in meV, each with the first atom's number of such neighbours and how their spins lie: Ce–Ti +0.59 (2 at 4.08 Å, parallel), +0.27 (2 at 4.08 Å, opposed); Ce–Ce +0.26 (2 at 4.11 Å, opposed), +0.18 (2 at 7.06 Å, parallel); Ti–Ti +4.82 (2 at 4.11 Å, opposed), −1.07 (2 at 8.21 Å, parallel), −0.09 (2 at 8.35 Å, parallel), +0.03 (4 at 8.35 Å, parallel).", "All of one atom's couplings add up to: Ce +0.58, Ti −11.5 meV. In such a sum each counts as positive where it favours this order. The model fades them out between 7 and 14 Å, and each sum is of the faded ones, though the chief couplings are given whole. Pairs that the crystal's symmetry relates have different couplings in this order, which no Heisenberg model on a rigid lattice would give. The couplings are therefore averaged, and then add up to: Ce −0.02, Ti −12.1 meV. In the model, parallel spins lie 6.1 meV per spin below this order, with the structure held.", "Cooled in UppASD, the model ends in another collinear order, 6.1 meV per spin below this order. In that state the Ce–Ti pairs at 4.08 Å that are opposed in this order have a mean cosine of +1.00, and the Ti–Ti pairs at 4.11 Å that are opposed in this order have a mean cosine of +1.00. That is for the averaged couplings. With those that were calculated, a small turn lowers this order's energy markedly, so a canted state or another order may lie lower.", "In a classical Monte Carlo (UppASD) the cooled state orders at 10 K, against 32 K in mean field. That state isn't the collinear order that was calculated. Couplings from small turns may not hold so far from the calculated order, so they suggest only that turning some spins would lower it. The Curie–Weiss temperature is +23 K for these classical spins.", "In our tests this response put near neighbours' couplings up to about 4 meV too far in favour of the order that it started from. With couplings as weak as these, that can decide whether the order is stable, and raise its temperature and its magnons' energies and speeds.", "The remaining notes are on the crystal's structure and ground state.", "Against the structure on which the magnetic orders were first compared, the lowest one's relaxation strains the crystal by up to 1.7% and shifts atoms by up to 0.08 Å."]}, "run_times": {"this_property": ["r²SCAN single point (32 atoms, 24 k-points, spin-polarised, light settings): 2.8 min on 16 vCPUs (Intel Xeon).", "r²SCAN single point with exchange couplings (32 atoms, 32 k-points, spin-polarised): 29 min on 32 vCPUs (Intel Xeon).", "UppASD, classical Heisenberg Monte Carlo temperature scan with the model's ground state (8 spins and 408 couplings per cell, supercells of some thousands of spins): 30 s on 16 vCPUs (AMD EPYC).", "Together these used 16 vCPU-hours."]}}